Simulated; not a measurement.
{"formula": "C13H15FN2O2", "space_group": "C2/c", "property": "relaxed structure and formation energy", "method": {"name": "r²SCAN+rVV10", "program": "dft", "known_error": "On molecular and organic crystals with hydrogen in our tests, none with a Hubbard U, it put 14 formation energies 0.1 eV per atom below their measured enthalpies, and made volumes 5% too small, on average. Its competing phases and elements may have used any of our builds. Put on one zero, their energies agreed within 0.13 meV per atom in nine of ten, but about one magnetic run in fifty ended in another state."}, "notes": ["The hull is built from a list of measured and predicted phases of these elements, in the same method. Most of those were relaxed by a learned potential and then loosely by DFT, which in a few left the potential's cell as it was.", "The formation energy leaves out zero-point energy, which matters with so much hydrogen, and in our tests those of compounds rich in N–H bonds lay 0.06 to 0.19 eV per atom below their measured enthalpies.", "The cohesive energy is relative to free atoms, and not to free molecules.", "An organic compound can lie far above the hull and still keep, since its bonds change only over high barriers.", "The groups are judged by their atoms' distances, and leave out bonds to metals.", "A label such as C1 counts that element's sites, in the structure's order.", "The formation energy is relative to graphite, H₂ molecules, O₂ molecules, N₂ molecules and F₂ molecules.", "Our list of phases has no other structure of this formula, so none was compared.", "In a crystal of molecules, the gap in r²SCAN+rVV10 was typically 35 to 45% narrower than by G₀W₀ in our tests."], "structure": {"cell": {"a": 16.16, "b": 10.165, "c": 7.373, "beta": 109.39}, "sites": [["C", "4e", 0, 0.1231, 0.25], ["C", "8f", 0.0706, 0.088, 0.8709], ["C", "8f", 0.0731, 0.0511, 0.3753], ["C", "8f", 0.1413, 0.1616, 0.9913], ["C", "8f", 0.1489, 0.1132, 0.5003], ["C", "8f", 0.2133, 0.0979, 0.1128], ["C", "8f", 0.2176, 0.0403, 0.6168], ["H", "4e", 0, 0.7458, 0.25], ["H", "8f", 0.0474, 0.3067, 0.3493], ["H", "8f", 0.0688, 0.4305, 0.6159], ["H", "8f", 0.071, 0.5028, 0.4334], ["H", "8f", 0.1372, 0.2682, 0.9866], ["H", "8f", 0.1532, 0.2197, 0.5045], ["H", "8f", 0.2244, 0.4123, 0.2869], ["H", "8f", 0.2323, 0.3466, 0.792], ["O", "8f", 0.1031, 0.4381, 0.5292], ["N", "4e", 0, 0.2533, 0.25], ["N", "4e", 0, 0.848, 0.25], ["F", "4e", 0, 0.5894, 0.25]], "relaxed_in": "r²SCAN+rVV10", "before_relaxation": {"source": "a measured one from the Crystallography Open Database", "space_group": "C2/c", "cell": {"a": 16.712, "b": 10.336, "c": 7.522, "beta": 110.79}, "sites": [["C", "4e", 0, 0.1127, 0.25], ["C", "8f", 0.0692, 0.0938, 0.8713], ["C", "8f", 0.0714, 0.0426, 0.3759], ["C", "8f", 0.1389, 0.1654, 0.9921], ["C", "8f", 0.1455, 0.1029, 0.5027], ["C", "8f", 0.2084, 0.1032, 0.1123], ["C", "8f", 0.2124, 0.032, 0.617], ["H", "4e", 0, 0.7602, 0.25], ["H", "8f", 0.0452, 0.2841, 0.3292], ["H", "8f", 0.071, 0.433, 0.605], ["H", "8f", 0.0743, 0.493, 0.444], ["H", "8f", 0.1372, 0.2554, 0.9894], ["H", "8f", 0.1486, 0.1928, 0.5079], ["H", "8f", 0.239, 0.4266, 0.3015], ["H", "8f", 0.2459, 0.349, 0.8073], ["O", "8f", 0.0995, 0.4309, 0.5263], ["N", "4e", 0, 0.2406, 0.25], ["N", "4e", 0, 0.8434, 0.25], ["F", "4e", 0, 0.5903, 0.25]]}}, "values": {"formation_energy_eV_per_atom": -0.333, "energy_above_hull_meV_per_atom": 121, "cohesive_energy_eV_per_atom": 4.92, "band_gap_eV": 2.19, "gap_is_direct": false, "least_direct_gap_eV": 2.22, "density_g_per_cm3": 1.46, "volume_Å3_per_atom": 8.65, "magnetic_order": "none", "covalent_groups_of_non_metals_per_formula_unit": {"C13H11N2": 1, "H2O": 2}, "dimensions_of_bonding": 0, "is_polar": false, "nearest_neighbours_Å": {"H–O": 0.98, "H–N": 1.02, "C–H": 1.08, "C–N": 1.32, "C–C": 1.37, "H–F": 1.59}, "neighbours": {"C1 and C2": "1 N at 1.32 to 1.36 Å and 2 C at 1.41 to 1.44 Å", "C3": "3 C (1 at 1.41, 1 at 1.42 and 1 at 1.44 Å)", "C4, C5, C6 and C7": "1 H at 1.08 to 1.09 Å and 2 C at 1.37 to 1.41 Å (C–C–C 120 to 121°)", "H1": "1 N at 1.04 Å, facing 1 F at 1.59 Å (N–H···F 180°)", "H2": "1 N at 1.02 Å, facing 1 O at 1.89 Å (N–H···O 161°)", "H3 and H4": "1 O at 0.98 Å, facing 1 F at 1.70 to 1.73 Å (O–H···F 168 to 174°)", "H5, H6, H7 and H8": "1 C at 1.08 to 1.09 Å", "O": "2 H at 0.98 Å (104° apart)", "N1": "2 H at 1.02 Å (116° apart) and 1 C at 1.32 Å", "N2": "1 H at 1.04 Å and 2 C at 1.36 Å (C–N–C 123°)", "F": "1 H at 1.59 Å"}, "lowest_mixture_of_other_formulas": [{"formula": "C", "share_of_atoms": 0.364}, {"formula": "NH3·H2O", "space_group": "Pbca", "share_of_atoms": 0.212, "formation_energy_eV_per_atom": -0.675}, {"formula": "NH4F", "space_group": "P-43m", "share_of_atoms": 0.182, "formation_energy_eV_per_atom": -0.962, "structure_is_from": "our own calculations"}, {"formula": "CH4", "space_group": "I-43m", "share_of_atoms": 0.151, "formation_energy_eV_per_atom": -0.258, "structure_is_from": "the Materials Project"}, {"formula": "H2O", "space_group": "R-3", "share_of_atoms": 0.091, "formation_energy_eV_per_atom": -1.067, "structure_is_from": "the Materials Project"}], "energy_above_that_mixture_meV_per_atom": 121}, "measured": ["Measured at 295 K: a = 16.712 Å, b = 10.336 Å, c = 7.522 Å and β = 110.79° (CrystEngComm, 2013; COD 7210969). The relaxed volume is 6.0% smaller. In the measured cell, the relaxed fractional coordinates put every atom but H within 0.14 Å of its measured place, and every H within 0.30 Å. A measured place of H is often rough, above all where it was found with X-rays, which hardly see H and put it too near the atom that it is bonded to."], "notes_on_the_results": {"notes": ["DFT reaches this structure both by itself and after a learned potential has taken the relaxation's first steps. No distortion of lower symmetry was looked for, except any that an order of spins or orbitals brings, so the crystal may be unstable against one.", "Its volume ends 6% smaller than in the measured structure from which it began. The calculation leaves out thermal and zero-point expansion.", "The strongest bonds, judged by their lengths, form separate C₁₃H₁₁N₂ and H₂O groups and single F atoms, and the shortest contact between those is H–F at 1.59 Å. Between atoms other than H it is N–F at 2.63 Å.", "The NH₄F in the mixture lies 11 meV per atom below a measured form, which is in space group P6_3mc (COD 2107259).", "No moments survive from a start with parallel spins.", "The band gap is indirect, from the zone-boundary point k = (1, 0, 0) to Γ. The least direct gap lies at the zone-boundary point k = (1, 0, 0). Here k is in the reciprocal axes of the conventional cell."]}, "run_times": {"relaxation_and_ground_state": ["The learned potential PET-MAD, first guess at the structure, which DFT may not use (66 atoms): 37 s on 4 vCPUs (AMD EPYC).", "r²SCAN+rVV10 single point, 2 runs (66 atoms, 24 k-points, spin-polarised): 14 to 16 s each on 16 vCPUs (AMD EPYC).", "r²SCAN+rVV10 relaxation, 4 runs (66 atoms): from 9 s (24 k-points, 2 steps) to 26 s (24 k-points, 13 steps) on 16 vCPUs, summing to 73 s.", "r²SCAN+rVV10 single point with band energies, 2 runs (66 atoms, 24 k-points): 15 s (bands at 69 k-points) and 18 s (bands at 36 k-points) on 16 vCPUs (AMD EPYC).", "Together these used 39 vCPU-minutes."]}}